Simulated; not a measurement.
{"formula": "Pd15Cu4Au", "space_group": "P4/mmm", "property": "plasma frequency and Fermi velocity", "method": {"name": "r²SCAN", "program": "The DFT code and BoltzTraP2 26.3.1", "known_error": "In our tests on 28 metals, its plasma frequencies missed the measured ones by 13% in the median and were mostly too high, most of all in the magnets Fe and FeSn, at 1.7 and 2.6 times the measured."}, "notes": ["BoltzTraP2 interpolated the bands from 8575 irreducible k-points. The sums over the Fermi surface are at 300 K, without spin–orbit coupling. The plasma frequency is Drude's, unscreened. All electrons are taken to have one mean free path λ, which isn't calculated. Correlations that make electrons heavier are left out."], "caution": "Some of these results are doubtful; see the notes after them.", "structure": {"cell": {"a": 3.871, "c": 19.24}, "sites": [["Pd", "1a", 0, 0, 0], ["Pd", "2e", 0, 0.5, 0.5], ["Pd", "2g", 0, 0, 0.2053], ["Pd", "2g", 0, 0, 0.4015], ["Pd", "4i", 0, 0.5, 0.1068], ["Pd", "4i", 0, 0.5, 0.3033], ["Cu", "2h", 0.5, 0.5, 0.2048], ["Cu", "2h", 0.5, 0.5, 0.4017], ["Au", "1c", 0.5, 0.5, 0]], "relaxed_in": "r²SCAN", "starting_structure": "a calculated one from the Alexandria database"}, "values": {"plasma_frequency_eV": 5.63, "rms_fermi_velocity_1e5_m_per_s": 3.91, "resistivity_times_mean_free_path_1e-16_ohm_m2": 7.61, "lowest_plasma_frequency_eV": 5.43, "highest_plasma_frequency_eV": 5.72, "resistivity_times_mean_free_path_along_best_axis_1e-16_ohm_m2": 7.38, "resistivity_times_mean_free_path_along_worst_axis_1e-16_ohm_m2": 8.13}, "ground_state": {"method": "r²SCAN", "program": "dft", "energy_above_hull_meV_per_atom": 1, "magnetic_order": "none"}, "notes_on_the_results": {"notes": ["The plasma frequency is 5.72 eV in the ab plane and 5.43 along c, with a root mean square of 5.63. On their own k-mesh, these sums have 1.14 states per eV and atom at the Fermi level.", "The resistivity times λ is 7.38 × 10⁻¹⁶ Ω m² in the ab plane and 8.13 along c, with a harmonic mean of 7.61.", "These figures aren't quite converged: between the two densest k-meshes that were used, the lowest, the middle and the highest plasma frequency differ by 0.21, 0.16 and 0.16 eV, and their root mean square by 3%."]}, "run_times": {"this_property": ["r²SCAN single point with band energies, 81 runs (20 atoms, 144 k-points): from 17 s (bands at 44 k-points) to 71 s (bands at 209 k-points) on 16 vCPUs, summing to 55 min.", "BoltzTraP2, band interpolation and Boltzmann transport, 5 runs (20 atoms, 18 bands): from 7 s (44 irreducible k-points) to 20 s (1,224 irreducible k-points) on 4 vCPUs (Intel Xeon), summing to 59 s.", "BoltzTraP2, band interpolation and Boltzmann transport, 2 runs (20 atoms, 18 bands): 66 s (3,250 irreducible k-points) and 5.2 min (8,575 irreducible k-points) on 32 vCPUs.", "Together these used 18 vCPU-hours."]}}